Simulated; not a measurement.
{"formula": "MgMoB4", "space_group": "Immm", "property": "relaxed structure and formation energy", "method": {"name": "r²SCAN", "program": "dft", "known_error": "On alloys and other crystals with few anions or none in our tests, it missed measured formation enthalpies by 0.05 eV per atom and volumes by 1.5% on average. Its competing phases and elements may have used one too. Put on one zero, their energies agreed within 0.13 meV per atom in nine of ten, but about one magnetic run in fifty ended in another state."}, "notes": ["A learned potential took the relaxation's first steps, and DFT finished it. No distortion of lower symmetry was looked for, except any that an order of spins or orbitals brings, so the crystal may be unstable against one.", "The hull is built from a list of measured and predicted phases of these elements, in the same method. Most of those were relaxed by a learned potential and then loosely by DFT, which in a few left the potential's cell as it was.", "In our tests the cohesive energies of 22 transition metals missed by 0.4 eV per atom on average, and a compound carries its elements' errors in proportion.", "The states at the Fermi level are averaged over about 0.1 eV.", "The formation energy is relative to hcp Mg, bcc Mo and α-rhombohedral B.", "Our list of phases has no other structure of this formula, so none was compared."], "values": {"formation_energy_eV_per_atom": -0.352, "energy_above_hull_meV_per_atom": 0, "cohesive_energy_eV_per_atom": 5.7, "band_gap_eV": 0.0, "states_at_fermi_level_per_eV_per_atom": 0.22, "unenhanced_sommerfeld_coefficient_mJ_per_K2_per_mol_of_atoms": 0.51, "density_g_per_cm3": 5.13, "volume_Å3_per_atom": 8.82, "magnetic_order": "none", "dimensions_of_bonding": 3, "is_polar": false, "nearest_neighbours_Å": {"B–B": 1.71, "Mg–B": 2.39, "Mo–B": 2.41}, "neighbours": {"Mg": "12 B (8 at 2.39 and 4 at 2.44 Å)", "Mo": "12 B (8 at 2.41 and 4 at 2.43 Å), 2 Mo at 3.03 Å and 4 Mg at 3.04 Å", "B": "3 B (1 at 1.71 and 2 at 1.78 Å), 3 Mg (2 at 2.39 and 1 at 2.44 Å) and 3 Mo (2 at 2.41 and 1 at 2.43 Å)"}, "shortest_distances_of_other_pairs_Å": {"Mg–Mg": 3.03}, "lowest_mixture_of_other_formulas": [{"formula": "Mg2MoB6", "space_group": "P6/mmm", "share_of_atoms": 0.75, "formation_energy_eV_per_atom": -0.315, "structure_is_from": "Alexandria"}, {"formula": "MoB2", "space_group": "R-3m", "share_of_atoms": 0.25, "formation_energy_eV_per_atom": -0.449, "structure_is_from": "the Materials Project"}], "energy_above_that_mixture_meV_per_atom": -3}, "structure": {"cell": {"a": 3.025, "b": 5.269, "c": 6.644}, "sites": [["Mg", "2a", 0, 0, 0], ["Mo", "2c", 0.5, 0.5, 0], ["B", "8l", 0, 0.3381, 0.2519]], "relaxed_in": "r²SCAN", "before_relaxation": {"source": "a calculated one from the Open Quantum Materials Database", "space_group": "Immm", "cell": {"a": 3.029, "b": 5.278, "c": 6.653}, "sites": [["Mg", "2a", 0, 0, 0], ["Mo", "2c", 0.5, 0.5, 0], ["B", "8l", 0, 0.3379, 0.2521]]}}, "notes_on_the_results": {"notes": ["The relaxed crystal is itself among the listed phases, one from OQMD.", "No lower state came from starting with parallel or opposed spins.", "Its electrons could fill whole bands, but these overlap the next by at least 0.79 eV."]}, "run_times": {"relaxation_and_ground_state": ["The learned potential PET-MAD, first guess at the structure, which DFT may not use (6 atoms): 9 s on 4 vCPUs (Intel Xeon).", "r²SCAN single point, 7 runs: from 6 s (6 atoms, 192 k-points, spin-polarised) to 12 s (6 atoms, 1,728 k-points) on 4 vCPUs (AMD EPYC), summing to 59 s.", "r²SCAN single point, 3 runs (12 atoms, spin-polarised, light settings): from 7 s to 8 s (both of those: 384 k-points) on 16 vCPUs (AMD EPYC), summing to 22 s.", "r²SCAN relaxation (6 atoms, 720 k-points, 6 steps): 10 s on 4 vCPUs (AMD EPYC).", "r²SCAN relaxation (6 atoms, 1,728 k-points, 4 steps): 7 s on 16 vCPUs (AMD EPYC).", "r²SCAN single point with band energies, 2 runs (6 atoms, 864 k-points): 6 s (bands at 645 k-points) and 10 s (bands at 2,209 k-points) on 16 vCPUs (AMD EPYC).", "r²SCAN single point with band energies, 2 runs (6 atoms, 864 k-points): 6 s (bands at 35 k-points) and 6 s (bands at 25 k-points) on 4 vCPUs (AMD EPYC).", "Together these used 18 vCPU-minutes."]}}